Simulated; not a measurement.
{"formula": "HgIn", "space_group": "R-3m", "property": "surface energy and work function", "of": {"face": "(1 0 -1 1)", "termination": "half a plane of In, with Hg at 1.56 Å beneath it as cut"}, "method": {"name": "r²SCAN on a slab", "program": "dft", "known_error": "In our r²SCAN tests, work functions were 0.2 eV too low on average and up to 0.7 (37 faces of 16 crystals), and five elements' mean surface energies within 21% of measurement; compounds' are untested."}, "notes": ["The surface stress is rough: in our test on one face of a metal, it went from 0.8 to 1.9 N/m with the mesh and the thickness.", "The cut leaves half of one plane on each side, and a face that ends in a whole plane can have very different values.", "The cut breaks 18.2 Hg–In (3.04 Å) and 12.1 In–In (3.71 Å) bonds per nm², for the two new faces together.", "The slab is bare and stoichiometric. A learned potential (PET-OMat) chose its cut and starting positions, from which r²SCAN relaxed it. A reconstruction may have been missed, and no other thickness was tried.", "The values leave out spin–orbit coupling."], "caution": "The crystal's structure or ground state is in some doubt; see the notes after the results.", "values": {"surface_energy_J_per_m2": 0.44, "work_function_eV": 3.98, "tensile_surface_stress_averaged_over_directions_N_per_m": 0.3, "outer_atoms_move_out_from_slab_middle_A": {"In": -0.33}}, "structure": {"cell": {"a": 3.714, "c": 12.943}, "sites": [["Hg", "3a", 0, 0, 0], ["In", "3b", 0, 0, 0.5]], "relaxed_in": "r²SCAN", "starting_structure": "a measured one from the Crystallography Open Database", "slab": {"atoms": 20, "thickness_A": 15.6, "surface_cell": {"a": 3.71, "b": 8.89, "gamma": 90.0}}}, "ground_state": {"method": "r²SCAN", "program": "dft", "energy_above_hull_meV_per_atom": 0, "magnetic_order": "none"}, "notes_on_the_results": {"notes": ["Another cut of this face gives 0.45 J/m², as the mean of its two sides.", "The remaining notes are on the crystal's structure and ground state.", "Its volume ends 6% larger than in the measured structure from which it began, which is beyond the usual error."]}, "run_times": {"this_property": ["The learned potential PET-OMat, first guess at the structure, which DFT may not use (2 atoms): 8 s on 4 vCPUs (AMD EPYC).", "The learned potential PET-OMat, screening and relaxations of candidate slabs, 3 runs (at most 112 atoms): from 24 s (1 face) to 2.7 min (12 faces) on 16 vCPUs (AMD EPYC), summing to 3.6 min.", "r²SCAN relaxation in a fixed cell, 4 runs (cell with vacuum): from 13 s (10 atoms, 100 k-points, 4 steps) to 33 s (16 atoms, 60 k-points, 11 steps) on 16 vCPUs (AMD EPYC), summing to 99 s.", "r²SCAN relaxation in a fixed cell (8 atoms, 100 k-points, cell with vacuum, 4 steps): 34 s on 4 vCPUs (Intel Xeon).", "r²SCAN single point, 5 runs: from 14 s (10 atoms, 225 k-points, cell with vacuum) to 22 s (20 atoms, 105 k-points, cell with vacuum) on 16 vCPUs (AMD EPYC), summing to 86 s.", "r²SCAN single point, 5 runs: from 36 s (8 atoms, 225 k-points, cell with vacuum) to 1.7 min (4 atoms, 2,205 k-points) on 4 vCPUs (Intel Xeon), summing to 5.5 min.", "Together these used 2.2 vCPU-hours.", "These runs were for 5 cuts of its faces together."]}}